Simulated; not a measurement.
{"formula": "AgAlTeSe", "space_group": "I2_12_12_1", "property": "point defect", "of": {"defect": "Mn on Al's site"}, "method": {"name": "DD-RSH-CAM supercell at one k-point, with the atoms held where r²SCAN+rVV10 left them after a search in PBEsol, and corrected for its size", "program": "VASP 6.6.1, with our DFT code for the band gap and the permittivities, and pydefect 0.10.1 for the correction", "known_error": "Only four levels of V to Ni in semiconductors were checked, which were 0.5 eV from measured ones on average and up to 1.2."}, "notes": ["Charges from +4 to −2 were calculated, in a supercell of 48 atoms whose images lie 11.4 Å apart. There, at one mean-value k-point, away from Γ, VASP relaxed 39 defect structures with PBEsol, and then, with r²SCAN+rVV10, the best at each charge that the defect held. A relaxation stops, often at its first step in the second functional, once it is predicted to gain under 4 meV more in the first or 8 meV in the second, and that gain is counted. One that runs out of steps may have up to 50 meV left. The size correction (after Kumagai and Oba) uses a static permittivity of 8.8 to 9.2 by axis.", "The remaining notes are on the crystal's structure and ground state.", "r²SCAN+rVV10 puts Cu's and Ag's filled d levels too high, so such a compound's gap is typically 0.6 to 1.1 eV too narrow, and can close.", "With spin–orbit coupling a gap in r²SCAN+rVV10 is usually too narrow, so it needn't be nearer the real one than the gap without."], "caution": "Some of these results are doubtful; see the notes after them.", "structure": {"cell": {"a": 6.078, "b": 6.281, "c": 11.382}, "sites": [["Ag", "4c", 0, 0.25, 0.1107], ["Al", "4c", 0, 0.25, 0.6164], ["Te", "4a", 0.7328, 0, 0.25], ["Se", "4b", 0.25, 0.9593, 0]], "relaxed_in": "r²SCAN+rVV10", "starting_structure": "a calculated one, made by putting other elements into a structure from the Materials Project or the Crystallography Open Database and relaxing it with the learned potential PET-OMat"}, "values": {"stable_charges": null, "transition_levels": null}, "ground_state": {"method": "r²SCAN+rVV10", "program": "our DFT code", "energy_above_hull_meV_per_atom": 27, "magnetic_order": "none"}, "notes_on_the_results": {"notes": ["VASP then ran DD-RSH-CAM on five of the defect's structures and on the perfect cell, with the atoms held. Those are the states that were stable in r²SCAN or might become so, with any other spin that lay lowest in PBEsol but that neither of the two could hold, and the hybrid hasn't tested any other charge. The valence-band top is the perfect cell's highest level, moved by r²SCAN's step from its k-point to the true top, and the gap of 2.5 eV is DD-RSH-CAM's by our DFT code. These values leave out spin–orbit coupling, which narrows the ground state's gap by 0.14 eV. DD-RSH-CAM's share of exact exchange falls from 100% at short range to 14% at long range, which is the inverse of the crystal's electronic permittivity, and is half way between at 0.4 Å.", "Its levels in DD-RSH-CAM aren't settled, since at a charge of +1 and 0 a carrier has a wide orbital, which in so small a cell gains up to 0.2 eV too much by exchange with itself.", "Counting from the valence-band top, the study from r²SCAN+rVV10's energies, in HSE06's gap of 2.1 eV, has (0/−1) at 0.40 eV. That puts (0/−1) 1.67 eV below HSE06's conduction-band bottom. Not all of that study's levels are settled.", "These further numbers aren't settled. By DD-RSH-CAM's own states, at +4, +2, +1, 0 and −1, (+1/0) lies 0.13 eV above the valence-band top, and (0/−1) lies 0.53 eV above the valence-band top. The energy of so spread a hole depends on the cell. At its one k-point, the perfect crystal's highest filled level lies 0.08 eV below the valence-band top, and the hole gains up to 0.24 eV by exchange with itself."]}, "run_times": {"this_property": ["Our DFT code, r²SCAN DFPT permittivity and Born charges with their ground state (8 atoms, 72 k-points, further k-points of its own for the field's response): 24 s on 16 vCPUs (AMD EPYC).", "Our DFT code, RPA@r²SCAN dielectric matrix at one q-point with its ground state (8 atoms, 4 k-points, 906 empty bands, 150 eV screening cutoff): 24 s on 16 vCPUs (AMD EPYC).", "Our DFT code, DD-RSH-CAM single point (8 atoms, 48 k-points): 49 s on 16 vCPUs (AMD EPYC).", "Our DFT code, DD-RSH-CAM's screened stand-in single point with band energies (8 atoms, 48 k-points, bands at 3 k-points): 90 s on 16 vCPUs (AMD EPYC).", "Our DFT code, r²SCAN single point, 2 runs (8 atoms): 12 s (48 k-points) and 19 s (180 k-points) on 4 vCPUs (AMD EPYC).", "Our DFT code, r²SCAN single point with band energies, 2 runs (8 atoms, 48 k-points): 9 s (bands at 4 k-points) and 21 s (bands at 76 k-points) on 4 vCPUs (AMD EPYC).", "Our DFT code, HSE06 single point with band energies (8 atoms, 48 k-points, bands at 2 k-points): 57 s on 16 vCPUs (AMD EPYC).", "Our DFT code, r²SCAN single point with band energies (8 atoms, 5×5×5 k-mesh, bands at 4 k-points): 12 s on 4 vCPUs (AMD EPYC).", "Our DFT code, r²SCAN DFPT Γ-point phonons, permittivity and Born charges with their ground state (8 atoms, 72 k-points, 6×6×6 k-mesh for the density and further k-points of its own for the field's response): 56 s on 16 vCPUs (AMD EPYC).", "pydefect, finite-size charge corrections, 43 runs: 2 to 3 s each on 4 vCPUs (Intel Xeon), summing to 99 s.", "Its runs, timed or not, include those on the perfect crystal, and the semilocal search for the defect's structures."]}}